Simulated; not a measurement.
{"formula": "HfP2O7", "space_group": "Pa-3", "property": "Seebeck coefficient against doping and temperature", "of": {"carriers": "electrons"}, "method": {"name": "Boltzmann equation at a constant relaxation time, on HSE06's bands with spin–orbit coupling, as our own script fitted them to its levels and r²SCAN's", "program": "The DFT code and BoltzTraP2 26.3.1", "known_error": "In our only tests with gaps over 1 eV in r²SCAN, on three oxides and TiCoSb, whose gaps reach 2.2 eV, it fell short of all 14 measured coefficients, typically by a third. Our checks add no k-points between the lines that a note describes, so a value can occasionally be off by several times what they show, above all where many bands cross near an edge, as in a supercell."}, "notes": ["Each mass is that of one parabolic band with as many electrons and the same conductivity or Seebeck coefficient.", "While one sign of carrier conducts, the coefficient depends on how the relaxation time changes with energy, and not on its length. The second set of values has scattering in proportion to the density of states, which in doped crystals missed measurements by more, nearly always falling short, and sometimes had the wrong sign.", "The highest power factor is sought among the dopings of 10¹⁷ to 10²¹ per cm³ that give the coefficient the carriers' own sign, and leave the Fermi level within 0.5 eV of the gap.", "Doping only moves the Fermi level in the static crystal's bands, which is crude at 10²¹ per cm³. Phonon drag and polarons are left out, and whether the crystal can be so doped or so heated isn't calculated.", "The remaining notes are on the crystal's structure and ground state.", "The gap in r²SCAN is typically 20 to 30% too narrow, by our tests."], "caution": "The crystal's structure or ground state is in some doubt; see the notes after the results.", "values": {"net_doping_per_cm3": [1e+18, 1e+19, 1e+20, 1e+21], "seebeck_coefficient_microvolt_per_K": {"300 K": [-576, -380, -197, -62], "600 K": [-674, -476, -281, -106], "900 K": [-722, -524, -326, -137]}, "seebeck_coefficient_with_scattering_by_density_of_states_microvolt_per_K": {"300 K": [-484, -290, -128, -17], "600 K": [-598, -401, -210, -46], "900 K": [-657, -459, -263, -79]}, "conductivity_over_relaxation_time_1e18_per_ohm_m_s": {"300 K": [0.026, 0.26, 2.5, 20], "600 K": [0.021, 0.21, 2.1, 16], "900 K": [0.016, 0.16, 1.5, 12]}, "fermi_level_above_the_conduction_band_bottom_eV": {"300 K": [-0.1, -0.04, 0.03, 0.16], "600 K": [-0.27, -0.15, -0.03, 0.14], "900 K": [-0.47, -0.29, -0.11, 0.1]}, "conductivity_mass_in_electron_masses": {"300 K": [1.1, 1.1, 1.1, 1.4], "600 K": [1.3, 1.3, 1.4, 1.7], "900 K": [1.8, 1.8, 1.8, 2.3]}, "seebeck_mass_in_electron_masses": {"300 K": [1.9, 1.9, 2.0, 2.1], "600 K": [2.0, 2.0, 2.0, 1.9], "900 K": [2.0, 2.0, 1.9, 1.8]}, "highest_power_factor_over_relaxation_time_1e10_W_per_m_K2_s": {"300 K": 11, "600 K": 22, "900 K": 26}, "doping_at_that_power_factor_per_cm3": {"300 K": 3e+20, "600 K": 4e+20, "900 K": 5e+20}, "seebeck_coefficient_at_that_power_factor_microvolt_per_K": {"300 K": -134, "600 K": -166, "900 K": -186}, "gap_of_these_bands_eV": 7.2}, "structure": {"cell": {"a": 8.427}, "sites": [["Hf", "4a", 0, 0, 0], ["P", "8c", 0.3922, 0.3922, 0.3922], ["O", "4b", 0.5, 0.5, 0.5], ["O", "24d", 0.0572, 0.7228, 0.4205]], "relaxed_in": "r²SCAN", "starting_structure": "a calculated one from the Materials Cloud three-dimensional crystals database, as copied in the data set Massive Atomic Diversity"}, "ground_state": {"method": "r²SCAN", "program": "dft", "energy_above_hull_meV_per_atom": 18, "magnetic_order": "none"}, "notes_on_the_results": {"notes": ["The bands are r²SCAN's, corrected by a fit to HSE06's own levels at 24 k-points. Near the edges the fit misses a point that is left out of it by about 1 meV, on average.", "The bands have a gap of 7.20 eV, against a gap of 5.96 eV in r²SCAN with spin–orbit coupling.", "Within 0.3 eV of their bottom, the conduction bands have minima at Γ (one valley) and at Γ (one valley, shared by 2 bands, 0.03 eV higher).", "The sums count the calculated bands' states within 1.2 eV of the band edges, with BoltzTraP2's limit on the Fermi function's argument (fd._FD_XMAX) set to 60. For the second set, our script finds the mean squared velocity at each energy in bins of 0.005 meV, on up to eight randomly shifted k-meshes.", "BoltzTraP2 interpolated the bands from 126 k-points that symmetry leaves distinct, and misses further points near the edges by about 1 meV. The crystal's lattice planes lie up to 8.4 Å apart, so each k-point near a band edge was put on a line of 20 across the zone, at right angles to those planes. As a check, the sums were repeated with lines of half as many, with other random shifts. That changes the given tables of Seebeck coefficients and conductivities by 1% or less, with a coefficient's size taken as at least 86 μV/K and at most 500.", "The remaining notes are on the crystal's structure and ground state.", "The crystal lies 18 meV per atom above another structure of this formula, one from the Materials Project in space group P2_1/c."]}, "run_times": {"this_property": ["r²SCAN+SOC single point with band energies, 3 runs (40 atoms, 3×3×3 k-mesh): from 28 s (bands at 4 k-points) to 3.1 min (bands at 42 k-points) on 16 vCPUs (Intel Xeon), summing to 4.1 min.", "Gaussian-process model of a hybrid's correction to the bands, 3 runs: 1 to 2 s each on 4 vCPUs (Intel Xeon), summing to 4 s.", "HSE06+SOC single point with band energies, 4 runs (40 atoms, 2×2×2 k-mesh, light settings): from 2.0 min (bands at 2 k-points) to 4.5 min (bands at 6 k-points) on 32 vCPUs (Intel Xeon), summing to 12 min.", "r²SCAN+SOC single point with band energies, 3 runs (40 atoms, 3×3×3 k-mesh, bands at 37 k-points): 71 s to 5.0 min each on 16 vCPUs (Intel Xeon), summing to 9.1 min.", "BoltzTraP2, band interpolation and Boltzmann transport, 2 runs (40 atoms, 35 bands): 34 s (56 irreducible k-points) and 38 s (126 irreducible k-points) on 4 vCPUs (AMD EPYC).", "BoltzTraP2, band interpolation and search for valleys (40 atoms, 35 bands, 21 irreducible k-points): 2 s on 4 vCPUs (AMD EPYC).", "Together these used 10 vCPU-hours."]}}